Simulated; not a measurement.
{"formula": "LaRhGa2Si", "space_group": "Imm2", "property": "optical response and colour of a metal", "method": {"name": "r²SCAN", "program": "dft", "known_error": "In our tests on 21 metals, its reflectance near 633 nm missed the measured one by 4 percentage points in the median, but by 19 to 28 in copper, TiN and AuAl₂, and in an earlier test by 38 in VN."}, "notes": ["The spectrum is that of independent particles, without local fields or spin–orbit coupling. The free electrons' damping isn't calculated, but taken as 0.1 eV. The transitions between bands are smeared by 0.1 eV, and their lifetimes, which would smooth peaks and dips, are left out.", "A reflectance is a flat surface's at normal incidence, and the colour is that of its mirror reflection in daylight. They and ε are means over polarisations. The film is free-standing and has that mean ε, and the sunlight is AM1.5G. The sphere is far smaller than the wavelength, and a value for a range is a mean over photon energy. The dip is the lowest clear local minimum from 390 to 750 nm, and its place is only rough.", "r²SCAN misplaces the f levels of La, so the transitions from or to them are unreliable.", "The lowest plasmon is taken as the first energy at which ε₁ rises through zero with an ε₂ under 2, or under 5 if that zero is sharp. The strongest peak of energy loss can lie far higher. Over 8 eV ε₁ often grazes zero, so the plasmon can be many eV wide, and another zero could have counted. Its energy hasn't been tested against measurement."], "values": {"unscreened_plasma_energy_of_free_electrons_eV": 3.82, "least_unscreened_plasma_energy_over_polarisations_eV": 3.66, "polarisation_of_plasmon_and_onset": "none, as they are those of the mean ε", "lowest_plasmon_eV": 14.7, "interband_onset_eV": null, "reflectance_percent": {"450 nm": 51, "550 nm": 55, "633 nm": 51, "650 nm": 50}, "permittivity_at_633_nm": {"ε1": 5.6, "ε2": 21}, "dip_in_reflectance": {"wavelength_nm": 670, "reflectance_percent": 50}, "interband_ε2": {"0.5 eV": 37, "0.75 eV": 37, "1 eV": 33, "1.25 eV": 23, "1.5 eV": 25, "2 eV": 21, "3 eV": 12, "5 eV": 11}, "colour_CIELAB": {"L*": 78, "a*": -3, "b*": 2, "C*": 3}, "sunlight_absorbed_by_an_opaque_piece_percent": 45, "daylight_through_a_10_nm_film_percent": 21, "width_of_hyperbolic_range_eV": 0.0, "absorption_of_a_small_sphere_in_water_um2_per_um3": {"400 to 700 nm": 15, "700 to 1350 nm": 5.5}, "mean_interband_ε2_from_800_to_2500_nm": 31}, "structure": {"cell": {"a": 4.159, "b": 4.175, "c": 10.708}, "sites": [["La", "2a", 0, 0, 0], ["Rh", "2b", 0, 0.5, 0.2625], ["Ga", "2a", 0, 0, 0.6186], ["Ga", "2b", 0, 0.5, 0.7507], ["Si", "2a", 0, 0, 0.3805]], "relaxed_in": "r²SCAN", "starting_structure": "a calculated one from the Alexandria database"}, "ground_state": {"method": "r²SCAN", "program": "dft", "energy_above_hull_meV_per_atom": 98, "magnetic_order": "none"}, "notes_on_the_results": {"notes": ["The free electrons' plasma energy is 3.82 eV (4.0 along a, 3.8 along b and 3.7 along c). The mean ε₁ first rises through zero at 0.81 eV, but with an ε₂ of 38 that is too damped to count as a plasmon. The lowest zero that is sharp, or has little loss, is the plasmon at 14.70 eV.", "Up to 8 eV, the mean ε₂ of the transitions between bands has local peaks of 40 at 0.6 eV and 12 at 4.7 eV. It is already over 1 at 0.3 eV, the lowest energy that is looked at, so no onset is given. A clear window, in which it stays under 1 just above the plasmon, is looked for only where the plasmon lies under 5 eV.", "The absorption of a small sphere of it in water has no strong, clear peak between 0.5 and 5 eV, but rises to 48 μm² per μm³ by 5 eV. The sphere's plasmon needs ε₁ near −3.5 and a small ε₂.", "From 2.71 eV to 3.48 eV, ε₁ is negative for one polarisation and positive for another, and that is the widest of several such stretches. But to count as hyperbolic it has to be larger in size than ε₂ in both, and no such range is 0.05 eV wide. Within that stretch it comes nearest at 3.24 eV, where ε is 0.30 + 10i along a, −1.5 + 10i along b and 1.4 + 12i along c."]}, "run_times": {"this_property": ["r²SCAN single point with independent-particle optics (5 atoms, 768 k-points, 384-point k-mesh for the optics, 75 bands, k·p interpolation between the k-points): 97 s on 4 vCPUs (Intel Xeon)."]}}